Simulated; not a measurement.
{"formula": "Li5AlO4", "space_group": "Pbca", "property": "refractive index and optical absorption", "method": {"name": "r²SCAN by independent particles, moved to HSE06's gap, without excitons, local fields, phonons or spin–orbit coupling", "program": "dft", "known_error": "In our tests on 54 crystals with direct gaps over 1.2 eV, it missed the refractive index measured below the gap by 3% on average, while Abbe numbers were about a quarter too high, and absorption near the edge was often only half the measured."}, "notes": ["The onsets share the error of HSE06's gap. In our tests on 19 crystals other than halides to which it gave over 6 eV, HSE06 missed the measured gap, mostly an edge of absorption, by 0.65 eV on average, and was usually too narrow.", "The remaining notes are on the crystal's structure and ground state.", "The gap in r²SCAN is typically 20 to 30% too narrow, by our tests."], "structure": {"cell": {"a": 8.909, "b": 9.066, "c": 9.032}, "sites": [["Li", "8c", 0.0992, 0.1445, 0.1269], ["Li", "8c", 0.1026, 0.6589, 0.8816], ["Li", "8c", 0.1315, 0.621, 0.1466], ["Li", "8c", 0.1384, 0.1018, 0.3856], ["Li", "8c", 0.1669, 0.6196, 0.6058], ["Al", "8c", 0.1162, 0.123, 0.8559], ["O", "8c", 0.0005, 0.2425, 0.9632], ["O", "8c", 0.0061, 0.5104, 0.7474], ["O", "8c", 0.2321, 0.243, 0.7519], ["O", "8c", 0.2387, 0.038, 0.9855]], "relaxed_in": "r²SCAN", "starting_structure": "a calculated one from the Materials Project"}, "values": {"refractive_index_at_long_wavelengths": 1.6, "electronic_permittivity": 2.56, "refractive_index_at_589_nm": 1.62, "refractive_index_at_589_nm_by_polarisation": {"along a": 1.62, "along b": 1.61, "along c": 1.62}, "birefringence_at_long_wavelengths": 0.007, "birefringence_at_589_nm": 0.007, "abbe_number": 56, "onset_of_direct_absorption_at_1_per_μm_eV": 6.78, "onset_above_band_gap_eV": 0.15, "onset_of_direct_absorption_at_10_per_μm_eV": 7.19, "direct_absorption_at_589_nm_per_μm": 0, "efficiency_of_an_ideal_solar_cell_0.5_μm_thick_by_direct_absorption_percent": 0.0}, "ground_state": {"method": "r²SCAN", "program": "dft", "energy_above_hull_meV_per_atom": 0, "magnetic_order": "none"}, "notes_on_the_results": {"notes": ["Every transition is moved up by 1.01 eV, which makes the least direct gap 6.65 eV, as in HSE06. The band gap in HSE06 is 6.63 eV, and without phonons nothing is absorbed between the two.", "The transition across r²SCAN's least direct gap, at Γ, is forbidden or nearly so: its Kane energy 2|p|²/m is under 0.01 eV. The first transition at that point whose mean Kane energy is 1 eV or more lies 0.12 eV higher.", "The polarisations' onsets lie close together: their spread, from where one reaches 1 per μm to where all do, is 0.06 eV.", "Up to 14 eV, the mean ε₂, smoothed by 0.1 eV, has a peak of 3.2 at 9.5 eV."]}, "run_times": {"this_property": ["HSE06 single point with band energies (80 atoms, 8 k-points, bands at 4 k-points): 26 s on 32 vCPUs (AMD EPYC).", "r²SCAN single point with independent-particle optics (80 atoms, 36 k-points, 362 bands, k·p interpolation between the k-points): 1.7 min on 16 vCPUs (AMD EPYC).", "r²SCAN single point with independent-particle optics (80 atoms, 36 k-points, 1 k-point for the optics, 135 empty bands): 32 s on 16 vCPUs (AMD EPYC).", "Together these used 49 vCPU-minutes."]}}